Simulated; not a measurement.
{"material": "monolayer phosphorene on Ag(110)", "family": "contacts to monolayer semiconductors", "design": {"channel": "phosphorene", "contact": "Ag", "face": "(110)"}, "system": "monolayer phosphorene on Ag(110)", "channel": "phosphorene", "contact": "Ag", "contact_structure": "fcc", "contact_face": "(110)", "method": "One unstrained sheet on a slab of the contact, relaxed in r²SCAN+rVV10 by our DFT code, with 0.1 eV of Gaussian smearing, from a structure that the learned potential PET-MAD had chosen and relaxed. The Fermi level and the electrostatic potential are from r²SCAN+rVV10 single points in our DFT code. The work of separation is from r²SCAN+rVV10 single points on the whole and its two parts, in our DFT code. The free sheet's HSE06 band edges, from our DFT code, with corrections for spin–orbit coupling and the k-mesh from r²SCAN+rVV10 in VASP 6.6.1 (our patched build), are placed by the electrostatic potential at the sheet's innermost atoms. The values are the cells' weighted mean. The sheet can shift the work function even of this contact's underside, so that is taken from a single point on each bare slab, with the contact's atoms left in place, in r²SCAN+rVV10 in our DFT code. The change in the vacuum level is counted from that bare underside too, so it includes any change that the sheet makes by moving the contact's top atoms.", "check_against_measurements": {"summary": "Against published spectra of 18 monolayers on clean conductors (such as those of Bruix et al.), hole barriers were 0.20 eV off (root mean square, and 0.64 at worst), and the change from one channel to another 0.13 eV off, while three monolayer transistors' electron barriers (Xing et al. and Liu et al.) were 0.16 to 0.63 eV under the calculated ones. The change from one contact to another is much less sure: in those spectra it was 0.23 eV off, no better than predicting no change (0.20), and in devices, mostly of thicker flakes that were calculated as one sheet, it was 0.34 eV off against 0.42, a gain that rests on one laboratory's series, with only 5 of 14 large calculated changes measured at half their size or more. One more measured contact gave no result, as its relaxation didn't settle. A later comparison, with one spectrum each of MoSSe, WSSe, PtTe₂, phosphorene, arsenene and PbI₂ (such as that of Sakano et al.), was worse: their hole barriers were 0.38 eV off (0.73 for phosphorene), and a change of channel 0.41 eV, against 0.73 for predicting none. Beyond those, only the dichalcogenides of Mo and W, PtSe₂, InSe and GaSe were compared. The other properties, the metallic compounds and most of the other contacts weren't.", "properties": {"electron barrier": {"bar": "missed, with an error of 0.23 eV in a change of contact in spectra, against 0.20 for predicting no change, though it met the bar in devices and, over all the spectra, for a change of channel", "least_change_taken_as_resolved": "0.45 eV"}, "hole barrier": {"bar": "missed, with an error of 0.23 eV in a change of contact in spectra, against 0.20 for predicting no change, though it met the bar in devices and, over all the spectra, for a change of channel", "least_change_taken_as_resolved": "0.45 eV"}}, "failed": {"a barrier's change between two contacts, against spectra": "an error in a change of 0.23 eV, against a bar of 0.40 and 0.20 for predicting no change, though it beat that against devices"}}, "limits": "This is an ideal, clean and static contact to an undoped sheet, unlike a metal that is evaporated straight onto one. The free sheet's edges are moved rigidly, which leaves out the contact's screening of the gap and the mixing of their states. Barriers read from transistors can be far lower. Only pure Fe, Co and Ni have spin, and no charge density wave is looked for, though a contact's free top layer can relax into one. A thin slab's work function and the change in its vacuum level swing with its thickness, and the sheet can settle differently on each slab. Here the two slabs' changes are 0.09 eV apart (2.2% of the work function).", "caution": "Some of these results are doubtful; see the notes after them.", "definitions": "The electron barrier is the sheet's conduction edge less the Fermi level, and the hole barrier the Fermi level less its valence edge. The spacing is between the two facing planes of atoms. The work of separation parts the two without letting either relax.", "free_sheet": {"structure": "black phosphorus", "lattice_A": [3.287, 4.587], "ionisation_energy_eV": 5.432, "electron_affinity_eV": 3.915}, "values": {"electron_barrier_eV": null, "hole_barrier_eV": null, "work_function_of_slab_underside_eV": 4.192, "vacuum_level_change_on_adding_sheet_eV": 0.243, "rigid_work_of_separation_J_per_m2": 0.969, "spacing_between_outer_planes_A": 2.479}, "cells": [{"contact_thickness": "6 planes", "contact_strains": [-0.0125, -0.0256], "area_A2": 45.22, "weight": 0.5, "values": {"electron_barrier_eV": null, "hole_barrier_eV": null, "work_function_of_slab_underside_eV": 4.262, "vacuum_level_change_on_adding_sheet_eV": 0.197, "rigid_work_of_separation_J_per_m2": 1.003, "spacing_between_outer_planes_A": 2.471}, "largest_force_eV_per_A": 0.007, "structure_from_learned_potential": {"cell_A": [[3.287, 4.587, 0.0], [-6.573, 4.587, 0.0], [0.0, 0.0, 25.955]], "symbols": ["P", "P", "P", "P", "P", "P", "P", "P", "P", "P", "P", "P", "Ag", "Ag", "Ag", "Ag", "Ag", "Ag", "Ag", "Ag", "Ag", "Ag", "Ag", "Ag", "Ag", "Ag", "Ag", "Ag", "Ag", "Ag", "Ag", "Ag", "Ag", "Ag", "Ag", "Ag"], "positions_A": [[-2.45, 5.037, 18.915], [-0.812, 6.489, 18.869], [-0.799, 7.314, 16.742], [-2.485, 8.752, 16.741], [0.818, 0.404, 18.874], [2.454, 1.859, 18.908], [2.431, 2.708, 16.801], [0.807, 4.206, 16.842], [0.816, 5.015, 18.955], [2.475, 6.463, 18.952], [2.481, 7.275, 16.844], [0.858, 8.772, 16.808], [-1.724, 4.598, 14.372], [1.72, 2.276, 14.366], [-3.315, 2.23, 14.362], [0.021, 0.059, 14.361], [-2.463, 6.882, 12.881], [0.821, 4.573, 12.936], [-4.113, 4.576, 12.882], [-0.827, 2.304, 12.934], [0.0, 0.0, 11.427], [-3.287, 2.293, 11.427], [1.643, 2.293, 11.427], [-1.643, 4.586, 11.427], [-0.822, 2.293, 9.921], [-4.108, 4.586, 9.921], [0.822, 4.586, 9.921], [-2.465, 6.88, 9.921], [-1.643, 4.586, 8.396], [1.643, 2.293, 8.396], [0.0, 6.88, 8.396], [3.287, 4.586, 8.396], [-2.465, 6.88, 7.0], [0.822, 4.586, 7.0], [-4.108, 4.586, 7.0], [-0.822, 2.293, 7.0]]}, "structure_after_dft": {"cell_A": [[3.287, 4.587, 0.0], [-6.573, 4.587, 0.0], [0.0, 0.0, 25.955]], "symbols": ["P", "P", "P", "P", "P", "P", "P", "P", "P", "P", "P", "P", "Ag", "Ag", "Ag", "Ag", "Ag", "Ag", "Ag", "Ag", "Ag", "Ag", "Ag", "Ag", "Ag", "Ag", "Ag", "Ag", "Ag", "Ag", "Ag", "Ag", "Ag", "Ag", "Ag", "Ag"], "positions_A": [[-2.439, 5.039, 18.93], [-0.806, 6.512, 18.886], [-0.782, 7.32, 16.728], [-2.488, 8.756, 16.727], [0.824, 0.392, 18.886], [2.457, 1.865, 18.93], [2.437, 2.684, 16.781], [0.824, 4.207, 16.8], [0.82, 5.024, 18.936], [2.485, 6.466, 18.936], [2.481, 7.284, 16.8], [0.866, 8.806, 16.782], [-1.715, 4.577, 14.308], [1.717, 2.306, 14.31], [-3.34, 2.264, 14.29], [0.055, 0.032, 14.288], [-2.466, 6.877, 12.853], [0.82, 4.585, 12.918], [-4.107, 4.589, 12.854], [-0.818, 2.297, 12.918], [0.0, 0.0, 11.413], [-3.287, 2.293, 11.413], [1.643, 2.293, 11.413], [-1.643, 4.586, 11.413], [-0.822, 2.293, 9.955], [-4.108, 4.586, 9.955], [0.822, 4.586, 9.955], [-2.465, 6.88, 9.955], [-1.643, 4.586, 8.454], [1.643, 2.293, 8.454], [0.0, 6.88, 8.454], [3.287, 4.586, 8.454], [-2.465, 6.88, 7.076], [0.822, 4.586, 7.076], [-4.108, 4.586, 7.076], [-0.822, 2.293, 7.076]]}}, {"contact_thickness": "7 planes", "contact_strains": [-0.0125, -0.0256], "area_A2": 45.22, "weight": 0.5, "values": {"electron_barrier_eV": null, "hole_barrier_eV": null, "work_function_of_slab_underside_eV": 4.122, "vacuum_level_change_on_adding_sheet_eV": 0.289, "rigid_work_of_separation_J_per_m2": 0.935, "spacing_between_outer_planes_A": 2.487}, "largest_force_eV_per_A": 0.008, "structure_from_learned_potential": {"cell_A": [[3.287, 4.587, 0.0], [-6.573, 4.587, 0.0], [0.0, 0.0, 27.447]], "symbols": ["P", "P", "P", "P", "P", "P", "P", "P", "P", "P", "P", "P", "Ag", "Ag", "Ag", "Ag", "Ag", "Ag", "Ag", "Ag", "Ag", "Ag", "Ag", "Ag", "Ag", "Ag", "Ag", "Ag", "Ag", "Ag", "Ag", "Ag", "Ag", "Ag", "Ag", "Ag", "Ag", "Ag", "Ag", "Ag"], "positions_A": [[-5.758, 11.865, 20.369], [-4.122, 13.32, 20.403], [-4.145, 14.168, 18.297], [-5.768, 15.666, 18.335], [-2.474, 7.306, 20.447], [-0.814, 8.753, 20.444], [-0.808, 9.563, 18.336], [-2.432, 11.06, 18.301], [-2.452, 11.911, 20.408], [-0.816, 13.365, 20.36], [-0.803, 14.19, 18.233], [-2.489, 15.628, 18.236], [-1.567, 4.567, 15.864], [1.56, 2.306, 15.864], [-3.266, 2.351, 15.856], [-0.028, -0.064, 15.856], [-2.464, 6.865, 14.428], [0.822, 4.591, 14.374], [-4.112, 4.597, 14.429], [-0.827, 2.284, 14.374], [0.0, 0.0, 12.928], [-3.287, 2.293, 12.928], [1.643, 2.293, 12.928], [-1.643, 4.586, 12.928], [-0.822, 2.293, 11.407], [-4.108, 4.586, 11.407], [0.822, 4.586, 11.407], [-2.465, 6.88, 11.407], [-1.643, 4.586, 9.932], [1.643, 2.293, 9.932], [0.0, 6.88, 9.932], [3.287, 4.586, 9.932], [-2.465, 6.88, 8.39], [0.822, 4.586, 8.39], [-4.108, 4.586, 8.39], [-0.822, 2.293, 8.39], [3.287, 4.586, 7.0], [0.0, 6.88, 7.0], [1.643, 2.293, 7.0], [-1.643, 4.586, 7.0]]}, "structure_after_dft": {"cell_A": [[3.287, 4.587, 0.0], [-6.573, 4.587, 0.0], [0.0, 0.0, 27.447]], "symbols": ["P", "P", "P", "P", "P", "P", "P", "P", "P", "P", "P", "P", "Ag", "Ag", "Ag", "Ag", "Ag", "Ag", "Ag", "Ag", "Ag", "Ag", "Ag", "Ag", "Ag", "Ag", "Ag", "Ag", "Ag", "Ag", "Ag", "Ag", "Ag", "Ag", "Ag", "Ag", "Ag", "Ag", "Ag", "Ag"], "positions_A": [[-5.753, 11.858, 20.391], [-4.117, 13.331, 20.429], [-4.134, 14.145, 18.29], [-5.75, 15.667, 18.308], [-2.468, 7.31, 20.435], [-0.805, 8.759, 20.436], [-0.81, 9.575, 18.308], [-2.426, 11.096, 18.291], [-2.443, 11.91, 20.43], [-0.807, 13.384, 20.391], [-0.786, 14.195, 18.241], [-2.487, 15.632, 18.241], [-1.564, 4.595, 15.8], [1.566, 2.289, 15.8], [-3.232, 2.328, 15.786], [-0.053, -0.031, 15.786], [-2.467, 6.877, 14.403], [0.824, 4.586, 14.334], [-4.105, 4.592, 14.403], [-0.823, 2.295, 14.335], [0.0, 0.0, 12.897], [-3.287, 2.293, 12.897], [1.643, 2.293, 12.897], [-1.643, 4.586, 12.897], [-0.822, 2.293, 11.41], [-4.108, 4.586, 11.41], [0.822, 4.586, 11.41], [-2.465, 6.88, 11.41], [-1.643, 4.586, 9.964], [1.643, 2.293, 9.964], [0.0, 6.88, 9.964], [3.287, 4.586, 9.964], [-2.465, 6.88, 8.439], [0.822, 4.586, 8.439], [-4.108, 4.586, 8.439], [-0.822, 2.293, 8.439], [3.287, 4.586, 7.066], [0.0, 6.88, 7.066], [1.643, 2.293, 7.066], [-1.643, 4.586, 7.066]]}}], "notes_on_the_results": {"why_null": "Values of electron_barrier_eV and hole_barrier_eV that aren't known to be sound are left out.", "notes": ["some of the sheet's atoms lie about a bond's length from the contact's, so mixed states may lie in its gap"]}, "run_times": ["starting structure from the learned potential PET-MAD, 2 runs (36 to 40 atoms): 26 to 40 s each on 16 vCPUs (AMD EPYC, Intel Xeon).", "r²SCAN+rVV10 relaxation in our DFT code, 2 runs (36 to 40 atoms): 94 to 152 s each on 16 vCPUs (AMD EPYC, Intel Xeon).", "r²SCAN+rVV10 single point in our DFT code, 2 runs (36 to 40 atoms): 100 to 116 s each on 16 vCPUs (AMD EPYC).", "r²SCAN+rVV10 single points on the whole and its two parts in our DFT code (36 atoms): 36 s on 16 vCPUs (AMD EPYC).", "r²SCAN+rVV10 single points on the whole and its two parts in our DFT code (40 atoms): 148 s on 16 vCPUs (Intel Xeon).", "single point in r²SCAN+rVV10, in our DFT code, 2 runs (24 to 28 atoms): 57 to 112 s each on 8 vCPUs (AMD EPYC, Intel Xeon)."]}